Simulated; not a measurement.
{"formula": "Pr2NiO4", "space_group": "Cmce", "property": "band gap", "method": {"name": "HSE06, without phonons or spin–orbit coupling", "program": "our DFT code", "known_error": "In our tests on 44 magnetic insulators of 3d metals, HSE06 missed the measured gap, mostly an edge of absorption, by 0.7 eV on average, and was usually too wide."}, "notes": ["Real 4f levels can lie within the gap, and absorb light below it.", "Excitations within a partly filled d shell can absorb light far below this gap.", "Coordinates of k are in the reciprocal axes of the conventional cell.", "The remaining notes are on the crystal's structure and ground state.", "Pr is calculated as trivalent, with its 4f electrons held in the core, so their moment and levels are left out. Its PAW file is pslibrary's, regenerated with an added f projector that was set by agreement with VASP.", "Pr's filled 4f level can really lie above the anions' bands, and narrow the gap greatly. Pr₂O₃'s measured optical gap is 3.9 eV (quoted by Boust et al., arXiv:2110.00400), while in our test HSE06 gave 5.3 with Pr's 4f shell frozen.", "r²SCAN+U can choose the wrong magnetic order, or give one to a crystal that really has none."], "values": {"band_gap_eV": 3.4, "gap_type": "indirect", "valence_top_at": "zone-boundary point k = (0, 0, 0.5)", "conduction_bottom_at": "zone-boundary point k = (0, 1, 0)", "least_direct_gap_eV": 4.05, "least_direct_gap_at": "zone-boundary point k = (0, 1, 0)", "sizes_of_the_largest_moments_within_atomic_spheres_μB": {"Ni": 1.63}}, "structure": {"cell": {"a": 5.401, "b": 12.328, "c": 5.614}, "sites": [["Pr", "8f", 0, 0.1362, 0.4849], ["Ni", "4a", 0, 0, 0], ["O", "8e", 0.25, 0.4849, 0.25], ["O", "8f", 0, 0.1775, 0.0576]], "relaxed_in": "r²SCAN+U (U = 2.4 eV on Ni)", "starting_structure": "a measured one from the Crystallography Open Database"}, "ground_state": {"method": "r²SCAN+U", "program": "our DFT code", "energy_above_hull_meV_per_atom": 11, "band_gap_eV": 2.49, "magnetic_order_without_4f_moments": "antiferromagnetic"}, "run_times": {"this_property": ["Our DFT code, HSE06 single point with band energies (14 atoms, 36 k-points, bands at 3 k-points, spin-polarised): 3.5 min on 16 vCPUs (AMD EPYC)."]}}